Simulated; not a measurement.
{"step": "Al(CH3CH(CH2)CH3)2Cl* → Al(CH3CH(CH2)CH3)2* + Cl*", "abbreviations": {"CH3CH(CH2)CH3": "isobutyl, C4H9"}, "face": "RuAl(110)", "about": "Part of a network of reactions for the thermal atomic layer deposition of RuAl on itself. The slab was cut from the crystal at rev-vdW-DF2's lattice (a = 2.993 Å), and is 6.3 Å thick, with its lowest 50% of atoms held and Al and Ru outermost. In rev-vdW-DF2 its surface energy is 42% above that of the lowest face that was tried, (100), at chemical potentials midway between those of the film's equilibria with its two neighbouring solids. In rev-vdW-DF2's tests of this slab with Cl, CO and an adatom, a finer k-mesh than the energies' moved an energy of adsorption by up to 0.007 eV (0.4%), a wider cell (where the site was the same) by 0.01 eV (0.6%), and more held layers by 0.05 eV (2.7%), where the percentages are of those energies' mean size. The clean slab has no moment in rev-vdW-DF2, but r²SCAN+rVV10 has a magnetic state that is 1 meV an atom lower, which isn't used.", "method": "Plane-wave PAW DFT in our DFT code. rev-vdW-DF2 made the structures and vibrations, from starts that learned potentials proposed, and r²SCAN+rVV10, optB88-vdW and RPBE are single points on those structures. optB88-vdW is close kin to rev-vdW-DF2, so their agreement shows little, and RPBE has no dispersion, so it binds large fragments too weakly. A star marks what is adsorbed. Each fragment is alone in its cell on a clean face, where a film that grows is crowded and rough. Energies are electronic, with no zero-point energy unless they say so. The slab is Al56Ru56, with its lowest 56 atoms held, in a cell of 1.77 nm² by 25 Å, with a dipole correction. Its k-mesh is 2×2 shifted for structures and 3×3 shifted for energies, which are extrapolated from a Gaussian smearing of 0.2 eV. Each energy had a search for lower electronic states. rev-vdW-DF2's also tested for a magnet, and the other methods have spin only where it found one. Wavenumbers are with the slab held still, so by the reduced mass the stretch of a bond to one of its atoms is too low, by up to about half where that atom is much the lighter. Reactants and products are each at their lowest found, and apart, from runs that aren't among those timed here. Free molecules and solids were relaxed in rev-vdW-DF2 too, in cells and meshes of their own, and each method has one cutoff for them and the slab. Atoms count as bonded within 1.22 times the sum of their covalent radii plus 0.1 Å, and hollows of different stacking aren't told apart.", "search": "The learned potential PET-MAD began 18 scans and 40 guesses with the bonds half made, and refined the lowest, which it also tried at 24 other places. Another learned potential climbed from 32 copies of the lowest tops. DFT tried 3 of the lowest paths, and a lower one may exist. Moves between sites and conformers are taken to be faster than the step. One calculator jumped between all these structures, which is the likely cause of any warning on its trajectory's energy.", "known_errors": ["Against 15 barriers of small molecules on Ru, Rh, Ir and NiAl, derived from measurements (three are those of functionals that match molecular beams, one of them RPBE), the mean absolute error was 0.41 eV (46% of the mean size) in rev-vdW-DF2, 0.50 (55%) in r²SCAN+rVV10, 0.35 (39%) in optB88-vdW and 0.16 (18%) in RPBE. On average rev-vdW-DF2 put the 7 from the gas 0.56 eV (77%) too low, the 5 splittings on the surface 0.29 eV (31%) too low and the 3 recombinations 0.28 eV (22%) too high. In rev-vdW-DF2, 29 differences between them of over 0.2 eV (0.87 on average) were 58% off, and 86% had the right sign. So rev-vdW-DF2 missed our pass mark (0.2 eV and 25%, with differences under 50% off and 85% right in sign). RPBE met it. Trends between faces are barely tested. No measured case had a halogen, a precursor or a large ligand, or was on Mo or a silicide.", "In all 26 whole reactions that were checked against tabulated enthalpies (of metal halides, carbonyls and RuO₄), all four methods put the way from the gaseous precursor to the film too far uphill, by a mean 1.6 to 1.9 eV a molecule (47% to 57% of the mean size). Their spread doesn't show this error, and how it's shared among the steps is unknown.", "A random 162 steps were searched again on PET-MAD alone, about three times as hard and from another seed. In rev-vdW-DF2 its top was over 0.1 eV lower (about 14% of a typical barrier) in 24, and that much higher in 11. Only 10 of the lower ones were converged saddles that lead to the products, and those were at most 0.5 eV lower.", "As a test of the program alone, VASP made r²SCAN+rVV10 single points on the same structures for 1099 steps of smaller fragments without spin. Its barriers differed from our DFT code's by a mean 0.004 eV (0.6% of their mean size), and by at most 0.03."], "outcome": "The top is a saddle that was converged on DFT's forces, with a negative curvature along its mode. DFT relaxations from its two sides gave the structures before and after it. Those could stop at 0.05 eV/Å, so either may be a shelf and no true minimum.", "top_above_the_reactants_eV": {"rev-vdW-DF2": 0.33, "r²SCAN+rVV10": 0.35, "optB88-vdW": 0.36, "RPBE": 0.37, "range": "0.04 eV, 11% of their mean size (0.03 eV without RPBE)"}, "top_above_the_free_molecule_eV": {"rev-vdW-DF2": -2.28, "r²SCAN+rVV10": -2.61, "optB88-vdW": -2.23, "RPBE": -0.17, "range": "2.44 eV, 134% of their mean size (0.38 eV without RPBE)", "signs": "agree"}, "reaction_energy_eV": {"rev-vdW-DF2": 0.14, "r²SCAN+rVV10": 0.14, "optB88-vdW": 0.2, "RPBE": 0.05, "range": "0.15 eV, 113% of their mean size (0.06 eV without RPBE)", "signs": "agree"}, "rates": {"about": "By transition-state theory, at kT/h over the highest in free energy of the top and the two sides, with no tunnelling, diffusion or count of equivalent paths. Where two fragments meet, a constant is per site, and is to be multiplied by both coverages. The adsorbate's atoms vibrate harmonically on a rigid slab, with imaginary modes and those under 50 cm⁻¹ raised to that, which understates the entropy of what is loosely bound.", "°C": [200, 300, 400], "forward": {"rev-vdW-DF2_zero_point_change_to_the_top_eV": -0.02, "rev-vdW-DF2_prefactor_over_the_top_at_300_°C_per_s": "9.1e+12", "log10_rate_constant_per_s": {"rev-vdW-DF2": [9.6, 10.2, 10.6], "r²SCAN+rVV10": [9.4, 10.1, 10.5], "optB88-vdW": [9.3, 9.9, 10.4], "RPBE": [9.2, 9.9, 10.4], "range": [0.4, 0.3, 0.2], "range_without_RPBE": [0.3, 0.3, 0.2]}}, "backward": {"rev-vdW-DF2_zero_point_change_to_the_top_eV": -0.03, "rev-vdW-DF2_prefactor_over_the_top_at_300_°C_per_s": "2.2e+12", "log10_rate_constant_per_s": {"rev-vdW-DF2": [10.6, 10.9, 11.1], "r²SCAN+rVV10": [10.4, 10.7, 11.0], "optB88-vdW": [10.9, 11.2, 11.3], "RPBE": [9.3, 9.8, 10.2], "range": [1.6, 1.4, 1.1], "range_without_RPBE": [0.5, 0.5, 0.3]}}, "from_the_gas": {"about": "Of an ideal gas that is trapped at every collision, and then either leaves or takes this step, on 15 sites a nm².", "collisions_per_site_and_s_at_10_Pa": [6100.0, 5500.0, 5100.0], "log10_chance_per_collision": {"rev-vdW-DF2": [0.0, 0.0, 0.0], "r²SCAN+rVV10": [0.0, 0.0, 0.0], "optB88-vdW": [0.0, 0.0, 0.0], "RPBE": [-4.8, -5.1, -5.3], "range": [4.8, 5.1, 5.3], "range_without_RPBE": [0.0, 0.0, 0.0]}}}, "in_rev-vdW-DF2": {"apart": {"Al(CH3CH(CH2)CH3)2Cl*": "Al to 1 Al and 2 Ru; C to 1 Ru; H to 1 Ru; Cl to 1 Ru", "Al(CH3CH(CH2)CH3)2*": "Al to 2 Al and 2 Ru; C to 1 Ru", "Cl*": "Cl to 1 Al and 2 Ru"}, "along_the_path": {"before": {"eV_against_the_top_on_the_structures_mesh": -0.28, "parting_Al1–Cl28_Å": 2.28, "bonded": "Al to 1 Al and 2 Ru; C to 1 Ru; H to 1 Ru; Cl to 1 Ru"}, "top": {"eV_against_the_top_on_the_structures_mesh": 0.0, "parting_Al1–Cl28_Å": 2.95, "bonded": "Al to 1 Al and 2 Ru; C to 1 Ru; Cl to 1 Al and 1 Ru"}, "after": {"eV_against_the_top_on_the_structures_mesh": -0.16, "parting_Al1–Cl28_Å": 3.45, "bonded": "Al to 1 Al and 2 Ru; C to 1 Ru; Cl to 1 Al and 2 Ru"}}, "at_the_top": {"bonds_to_the_slab_Å": {"Al1–Ru(s)": [2.44, 2.55], "Al1–Al(s)": [2.65], "C2–Ru(s)": [2.34], "Cl28–Al(s)": [2.5], "Cl28–Ru(s)": [2.54]}, "own_bonds_Å": {"Al1–C2": 2.24, "C2–C5": 1.54, "C5–C7": 1.53, "C5–C11": 1.52, "Al1–C15": 1.99, "C15–C18": 1.54, "C18–C20": 1.53, "C18–C24": 1.53}, "bader_charge_e": 0.02, "bader_charges_e": {"Al1": 1.91, "C2": -0.45, "C5": 0.08, "C7": 0.02, "C11": 0.02, "C15": -0.66, "C18": 0.07, "C20": 0.03, "C24": 0.01, "Cl28": -0.69}, "work_function_eV": {"clean": 4.91, "with_it": 4.43}, "d_band_centre_of_the_bonded_atoms_when_clean_eV": -0.83, "largest_move_of_a_slab_atom_Å": 0.2, "wavenumbers_cm-1": "72i 42 50 53 70 78 100 108 112 134 147 175 199 206 210 225 244 256 271 292 303 357 377 381 410 428 510 592 618 648 794 802 875 877 918 922 940 941 989 996 1043 1053 1122 1139 1143 1146 1165 1203 1220 1238 1242 1262 1316 1345 1357 1364 1378 1389 1395 1417 1427 1431 1438 1441 1443 1447 2473 2493 2653 2707 2907 2919 2922 2923 2939 2948 2952 2985 2988 2989 3000 3002 3004 3008", "structure_Å": "Al1 0.00 0.00 1.99; C2 2.20 0.16 2.41; H3 2.82 -0.74 2.33; H4 1.57 -0.12 3.31; C5 3.06 1.34 2.91; H6 3.62 1.77 2.02; C7 4.15 0.84 3.87; H8 4.80 1.67 4.20; H9 3.69 0.40 4.77; H10 4.78 0.08 3.40; C11 2.26 2.48 3.52; H12 1.49 2.85 2.83; H13 1.75 2.14 4.44; H14 2.91 3.32 3.79; C15 -1.16 0.68 3.46; H16 -0.55 0.98 4.33; H17 -1.74 -0.21 3.78; C18 -2.14 1.82 3.13; H19 -2.60 1.63 2.10; C20 -3.32 1.85 4.11; H21 -4.04 2.64 3.83; H22 -3.86 0.89 4.11; H23 -2.97 2.05 5.13; C24 -1.45 3.18 3.07; H25 -2.18 4.00 2.95; H26 -0.73 3.24 2.21; H27 -0.87 3.38 3.98; Cl28 -1.04 -2.75 2.19; Al(s) -0.90 1.24 -0.18; Ru(s) 1.57 0.39 0.17; Ru(s) -1.02 -1.35 0.08; Al(s) -0.85 -4.01 0.04"}}, "notes": ["Whatever has over nine atoms other than H is in a wider cell than the rest. Each energy is taken against its own cell's clean slab.", "No barrier was sought between the gas and its adsorbed state."], "run_times": ["a search for a fragment's poses with the learned potential PET-MAD (140 atoms): 1,229 s on 16 vCPUs (Intel Xeon).", "a search for a step's saddles with the learned potential PET-MAD (140 atoms): 1,314 s on 16 vCPUs (AMD EPYC).", "rev-vdW-DF2 search for a saddle and its ends in our DFT code, with the learned potential PET-MAD choosing the steps (140 atoms): 1,301 s on 16 vCPUs (AMD EPYC).", "rev-vdW-DF2 relaxation of a slab in our DFT code (112 atoms): 59 s on 16 vCPUs (Intel Xeon).", "rev-vdW-DF2 single point on a slab in our DFT code, with a search for lower electronic states, 3 runs (112 to 140 atoms): 43 to 1,091 s each on 16 vCPUs (AMD EPYC, Intel Xeon).", "r²SCAN+rVV10 single point on a slab in our DFT code, with a search for lower electronic states, 2 runs (112 to 140 atoms): 177 to 855 s each on 16 vCPUs (AMD EPYC, Intel Xeon).", "optB88-vdW single point on a slab in our DFT code, with a search for lower electronic states, 2 runs (112 to 140 atoms): 164 to 302 s each on 16 vCPUs (Intel Xeon).", "RPBE single point on a slab in our DFT code, with a search for lower electronic states, 2 runs (112 to 140 atoms): 69 to 101 s each on 16 vCPUs (AMD EPYC).", "searches for saddles and their ends with a learned potential, and not DFT (140 atoms): 20 s on one shared H100.", "rev-vdW-DF2 force constants of an adsorbate by finite differences in our DFT code, 5 runs (140 atoms): 838 to 1,759 s each on 16 vCPUs (AMD EPYC, Intel Xeon)."]}